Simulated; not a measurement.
{"formula": "Gd5Lu3O12", "space_group": "I2_12_12_1", "property": "vacancy", "of": {"defect": "Gd vacancy", "site": ["Gd", "4b", 0.25, 0.9666, 0], "charge": 0}, "method": {"name": "r²SCAN supercell, relaxed in a fixed cell", "program": "dft", "known_error": "In 25 pure metals the vacancy's energy was 0.3 eV from the measured one on average and up to 1.1 eV off, and five vacancies other than O's in compounds with a gap were 0.2 to 1.1 eV too low; no alloy or metallic compound was checked, and of magnetic compounds only two oxides, whose O vacancies were 0.3 and 0.9 eV too high."}, "notes": ["It is in a ferrimagnetic supercell of 80 atoms that repeats every 10.6 Å.", "In the compound the chemical potential of Gd is at most its element's, and wherever it is lower, the vacancy costs less by as much.", "Only the neutral defect was calculated, though in a crystal with a gap a charged one may cost less.", "An element's sites are numbered in the order in which the structure lists them.", "The remaining notes are on the crystal's structure and ground state.", "The gap in r²SCAN is typically 20 to 30% too narrow, by our tests.", "r²SCAN can choose the wrong magnetic order, or give one to a crystal that really has none."], "caution": "Some of these results are doubtful; see the notes after them.", "structure": {"cell": {"a": 10.626, "b": 10.629, "c": 10.655}, "sites": [["Gd", "4a", 0.0332, 0, 0.25], ["Gd", "4b", 0.25, 0.4687, 0], ["Gd", "4b", 0.25, 0.9666, 0], ["Gd", "4c", 0, 0.25, 0.0314], ["Gd", "4c", 0, 0.25, 0.5353], ["Lu", "4a", 0.5344, 0, 0.25], ["Lu", "8d", 0.2475, 0.2498, 0.7514], ["O", "8d", 0.1081, 0.3505, 0.876], ["O", "8d", 0.1137, 0.1558, 0.3782], ["O", "8d", 0.1181, 0.1088, 0.6575], ["O", "8d", 0.1226, 0.3877, 0.1541], ["O", "8d", 0.1534, 0.379, 0.6152], ["O", "8d", 0.155, 0.1223, 0.1116]], "relaxed_in": "r²SCAN", "starting_structure": "a guess, made by putting other elements into another crystal's structure, and relaxing or resizing it with learned potentials"}, "values": {"formation_energy_with_its_atom_put_in_its_element_eV": 13.23, "the_same_with_no_atom_moved_eV": 14.8, "element_as": "ferromagnetic hcp Gd (space group P6_3/mmc)", "change_of_net_moment_muB": 6.0}, "ground_state": {"method": "r²SCAN", "program": "dft", "energy_above_hull_meV_per_atom": 9, "magnetic_order": "ferrimagnetic", "kind_of_order_is_decided_in_this_method": false}, "notes_on_the_results": {"notes": ["Of the sites that DFT relaxed, the cheapest is Gd3.", "Relaxing moves the nearest atoms: 6 O by between 0.24 Å inwards and 0.35 Å outwards. That counts only the distance from the site, and the whole move is up to 0.93 Å. The distances that shorten by 0.4 Å or more, to under 3.6 Å, are 1 O–O from 3.12 to 1.34 Å, 2 Gd–O from 4.20 to 3.45 Å, 2 Gd–O from 4.00 to 3.46 Å, 2 Lu–O from 4.19 to 3.46 Å and 2 O–O from 3.50 to 3.06 Å.", "The crystal's gap in r²SCAN is 3.78 eV, and the vacancy leaves 1.0 empty states in it, about 0.9 eV above the valence band. Its filled levels lie up to about 0.2 eV above the valence band.", "Many real oxides, nitrides and halides trap a hole on one or two anions beside a cation's vacancy, and a functional without exact exchange tends to spread it. So such a vacancy's empty levels may lie much deeper in the gap, and nothing here shows that it is a shallow acceptor.", "A learned potential (PET-OMat) gave DFT its first guesses, and found no other low minimum by pushing the atoms around this vacancy. 21 further starting structures for DFT, on three of the sites, had a new bond between two of the vacancy's anions, or one anion moved into the empty site. One of the first kind gave the lowest form. Such a starting structure might lower another site too. Also relaxed: Gd4 from a starting structure with bonded anions, 0.06 eV higher (its largest move is O's 0.94 Å and its shortest new contact is O–O at 1.34 Å); Gd5 from a starting structure with bonded anions, 0.31 eV higher (its largest move is O's 0.94 Å and its shortest new contact is O–O at 1.34 Å); Gd3 from its first guess, 0.69 eV higher (its largest move is O's 0.34 Å); Gd1 from the undistorted crystal, 0.73 eV higher; Gd5 from its first guess, 0.75 eV higher; Gd4 from its first guess, 0.76 eV higher; Gd1 from its first guess, 0.78 eV higher; Gd3 from a starting structure with bonded anions, 0.79 eV higher; Gd2 from its first guess, 0.81 eV higher; Gd2 from the undistorted crystal, 0.85 eV higher; Gd4 from a starting structure with an anion in the empty site, 0.85 eV higher; Gd4 from a starting structure with bonded anions, 0.89 eV higher; and 11 more.", "The remaining notes are on the crystal's structure and ground state.", "The magnetic order is undecided, since the lowest states are too close to rank with confidence."]}, "run_times": {"this_property": ["The learned potential PET-OMat, relaxations of a supercell with a vacancy (79 atoms, 5 defect positions): 2.1 min on 16 vCPUs (AMD EPYC).", "r²SCAN relaxation in a fixed cell, 32 runs (4 k-points, spin-polarised): from 53 s (79 atoms, 7 steps) to 8.6 min (79 atoms, 19 steps) on 16 vCPUs, summing to 2.0 h.", "r²SCAN single point, 22 runs (spin-polarised): from 37 s (79 atoms, 4 k-points) to 7.0 min (79 atoms, 3×3×3 k-mesh) on 16 vCPUs, summing to 35 min.", "r²SCAN single point (40 atoms, 2×2×2 k-mesh, spin-polarised): 45 s on 4 vCPUs (Intel Xeon).", "Together these used 41 vCPU-hours.", "Its runs, timed or not, include those on the perfect crystal, but not any shared ones behind its element's energy."]}}